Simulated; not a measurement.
{"formula": "Zr6Os7Ga16", "space_group": "Fm-3m", "property": "relaxed structure and formation energy", "method": {"name": "r²SCAN", "program": "dft", "known_error": "On alloys and other crystals with few anions or none in our tests, it missed measured formation enthalpies by 0.05 eV per atom and volumes by 1.5% on average. Its competing phases and elements may have used any of our builds. Put on one zero, their energies agreed within 0.13 meV per atom in nine of ten, but about one magnetic run in fifty ended in another state."}, "notes": ["A learned potential took the relaxation's first steps, and DFT finished it. No distortion of lower symmetry was looked for, except any that an order of spins or orbitals brings, so the crystal may be unstable against one.", "The values with spin–orbit coupling rest on a further run, with no atom moved. All the others leave it out.", "The hull is built from a list of measured and predicted phases of these elements, in the same method. Most of those were relaxed by a learned potential and then loosely by DFT, which in a few left the potential's cell as it was.", "In our tests the cohesive energies of 22 transition metals missed by 0.4 eV per atom on average, and a compound carries its elements' errors in proportion.", "The states at the Fermi level are averaged over about 0.1 eV.", "A label such as Os1 counts that element's sites, in the structure's order.", "The formation energy is relative to ω-Zr (lower in r²SCAN than its usual form), hcp Os and α-Ga.", "Our list of phases has no other structure of this formula, so none was compared."], "structure": {"cell": {"a": 12.357}, "sites": [["Zr", "24e", 0.2823, 0, 0], ["Os", "4a", 0, 0, 0], ["Os", "24d", 0, 0.25, 0.25], ["Ga", "32f", 0.1238, 0.1238, 0.1238], ["Ga", "32f", 0.3448, 0.3448, 0.3448]], "relaxed_in": "r²SCAN", "before_relaxation": {"source": "a calculated one from the Materials Project", "space_group": "Fm-3m", "cell": {"a": 12.46}, "sites": [["Zr", "24e", 0.2811, 0, 0], ["Os", "4a", 0, 0, 0], ["Os", "24d", 0, 0.25, 0.25], ["Ga", "32f", 0.1238, 0.1238, 0.1238], ["Ga", "32f", 0.3456, 0.3456, 0.3456]]}}, "values": {"formation_energy_eV_per_atom": -0.396, "energy_above_hull_meV_per_atom": 103, "cohesive_energy_eV_per_atom": 5.1, "band_gap_eV": 0.0, "states_at_fermi_level_per_eV_per_atom": 0.41, "unenhanced_sommerfeld_coefficient_mJ_per_K2_per_mol_of_atoms": 0.96, "density_g_per_cm3": 10.54, "volume_Å3_per_atom": 16.26, "magnetic_order": "none", "formation_energy_with_spin_orbit_eV_per_atom": -0.391, "band_gap_with_spin_orbit_eV": 0.0, "states_at_fermi_level_with_spin_orbit_per_eV_per_atom": 0.54, "dimensions_of_bonding": 3, "is_polar": false, "nearest_neighbours_Å": {"Os–Ga": 2.53, "Zr–Ga": 2.82}, "neighbours": {"Zr": "8 Ga (4 at 2.82 and 4 at 2.92 Å) and 5 Os (4 at 3.11 and 1 at 3.49 Å)", "Os1": "8 Ga at 2.65 Å and 6 Zr at 3.49 Å", "Os2": "8 Ga (4 at 2.53 and 4 at 2.68 Å) and 4 Zr at 3.11 Å", "Ga1": "4 Os (1 at 2.65 and 3 at 2.68 Å), 6 Ga (3 at 2.79 and 3 at 3.06 Å) and 3 Zr at 2.92 Å", "Ga2": "3 Os at 2.53 Å, 3 Ga at 2.79 Å and 3 Zr at 2.82 Å"}, "shortest_distances_of_other_pairs_Å": {"Zr–Zr": 3.8}, "lowest_mixture_of_other_formulas": [{"formula": "ZrOsGa", "space_group": "P-62m", "share_of_atoms": 0.44, "formation_energy_eV_per_atom": -0.617, "structure_is_by_analogy": true}, {"formula": "OsGa3", "space_group": "P4_2/mnm", "share_of_atoms": 0.379, "formation_energy_eV_per_atom": -0.295, "structure_is_from": "the Materials Project"}, {"formula": "ZrGa2", "space_group": "Imma", "share_of_atoms": 0.181, "formation_energy_eV_per_atom": -0.642, "structure_is_from": "our own calculations"}], "energy_above_that_mixture_meV_per_atom": 103}, "notes_on_the_results": {"notes": ["The ZrGa₂ in the mixture lies 26 meV per atom below a measured form, which is in space group Cmmm (COD 1522709).", "The relaxed crystal is itself among the listed phases, one from the Materials Project, and the Materials Project or the COD lists a sample in its space group.", "No lower state came from starting with parallel or opposed spins."]}, "run_times": {"relaxation_and_ground_state": ["The learned potential PET-MAD, first guess at the structure, which DFT may not use (29 atoms): 18 s on 4 vCPUs (AMD EPYC).", "r²SCAN single point, 5 runs (29 atoms): from 15 s (4×4×4 k-mesh, light settings) to 1.9 min (4×4×4 k-mesh, spin-polarised, light settings) on 4 vCPUs, summing to 3.5 min.", "r²SCAN single point, 6 runs: from 8 s (29 atoms, 6×6×6 k-mesh) to 50 s (58 atoms, 32 k-points, spin-polarised, light settings) on 16 vCPUs (AMD EPYC), summing to 2.7 min.", "r²SCAN relaxation (29 atoms, 5×5×5 k-mesh, 4 steps): 12 s on 16 vCPUs (AMD EPYC).", "r²SCAN single point with band energies (29 atoms, 5×5×5 k-mesh, bands at 32 k-points): 13 s on 16 vCPUs (Intel Xeon).", "r²SCAN single point with density of states (29 atoms, 4×4×4 k-mesh, 8×8×8 k-mesh for the density of states): 13 s on 16 vCPUs (AMD EPYC).", "r²SCAN+SOC single point with density of states (29 atoms, 4×4×4 k-mesh, 8×8×8 k-mesh for the density of states): 40 s on 16 vCPUs (AMD EPYC).", "Together these used 79 vCPU-minutes."]}}